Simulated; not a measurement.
{"formula": "NaBr", "space_group": "Fm-3m", "property": "the optical frequencies, with the atoms that move in each", "method": {"name": "lattice dynamics at Γ, starting from the crystal as relaxed in LAK", "program": "VASP 6.6.1", "run_in": "LAK", "as_run": ["VASP calculated the vibrations at Γ from displacements in LAK, for the relaxed crystal."], "in_general": "The harmonic frequencies at the zone centre of the primitive cell are calculated in the ground state's own method and magnetic order, for a metal or an insulator. They leave out the longitudinal shift, anharmonicity and the rest of the zone, so they can't show that a crystal is stable. Against 15 or more crystals' measurements, r²SCAN's and HSE06's highest frequency was typically 2 or 3% off, more if soft. Our DFT code gives the force constants, or VASP the forces on displaced atoms, from which our own scripts take them. The scripts impose the crystal's symmetry and the acoustic sum rule, and find the modes."}, "notes": ["VASP calculated the vibrations at Γ from displacements in LAK, for the relaxed crystal."], "values": {"lowest_optical_vibration_at_Γ_in_cm⁻¹": 144, "highest_vibration_at_Γ_without_the_longitudinal_shift_in_cm⁻¹": 144}, "structure": {"cell": {"a": 5.91}, "sites": [["Na", "4a", 0, 0, 0], ["Br", "4b", 0.5, 0.5, 0.5]], "relaxed_in": "LAK", "starting_structure": "a measured one from the Crystallography Open Database"}, "notes_on_the_results": {"notes": ["Optical vibrations at Γ in cm⁻¹: 144 (×3). Its kinetic energy is 78% Na and 22% Br. In a polar crystal these are the transverse frequencies.", "Each element's frequency in cm⁻¹, if one of its atoms moved in every primitive cell, all in step, with the other atoms held, as a root mean square over sites and directions: Na 126 and Br 68. The root mean square of all the frequencies at Γ, with the three acoustic ones as zero, is 102 cm⁻¹."]}, "run_times": {"this_calculation": ["VASP, LAK forces in one displaced cell for Γ phonons, 4 runs (2 atoms, 6×6×6 k-mesh): 18 to 27 s each on 16 vCPUs (AMD EPYC), summing to 89 s."]}}